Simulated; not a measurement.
{"film": "amorphous In–Ga–Zn oxide (In:Ga:Zn = 5:1:6)", "defect": "one added H", "method": "Plane-wave PAW DFT in VASP 6.6.1, with the potentials In_d, Ga_d_GW, Zn, O and H, at 450 eV, in a periodic amorphous cell of about 72 metal atoms, made self-consistent at the one k-point (¼, ¼, ¼). Each run begins with a rough one in PBEsol, which in a charged cell gives a BRMIX warning, as it starts from neutral atoms. Every run is a single point at a structure that r²SCAN relaxed in our DFT code, in a cell that a learned potential had quenched. A defect's structure is a minimum from a search about one site. It needn't be the lowest there, nor its charge the stable one. The cell has one defect for about 100 O, and a uniform background cancels any charge. Its O are matched to the perfect film's by the least movement, which also names any vacant site, and a distance from the defect is from the nearest of that site and its H. r²SCAN and LAK are meta-GGAs, and HSE06 is a screened hybrid. A quadrupole coupling, as NMR sees it, is C_Q = eQV_zz/h, where V_zz is the largest principal value in size of the electric field gradient at the nucleus, with the atoms at rest and no spin. η is that tensor's asymmetry, from 0 to 1, and near 1 the sign of C_Q means little. Q is 2.85783 for ²H, −25.58 for ¹⁷O, 772 for ¹¹⁵In, 107 for ⁷¹Ga and 122 for ⁶⁷Zn, in mb (Pyykkö, Mol. Phys. 116, 1328, 2018), the last good to 8%. The cores are frozen, so their polarisation is left out. The atoms described are any H, any hydroxyl's O, the nearest metal to any H on metal and, where electrons are trapped, the nearby metal or pair of metals whose spheres gain most s electrons in r²SCAN. Beside an H, those must also match the metals that hold the electrons in our DFT code. If that leaves no O or no metal, the most changed one is added, which is that within 4 Å whose 1s level the defect moves most, up or down. In, Ga and Zn count as bonded to O within 2.65, 2.35 and 2.5 Å, and to H within 2.45, 2.2 and 2.25, and H to O within 1.3.", "film's_making": "The film is modelled by 7 cubic, periodic and stoichiometric cells of 162 atoms, with no surface and no hydrogen of their own. A learned potential cooled each from a melt, at 10 K/ps from 1,900 to 700 K, at no pressure. 1 more of this film's cells was dropped for beginning to crystallise. r²SCAN relaxed the cells to zero pressure, though a cube keeps a shear stress of about 1 GPa, and aged them: it put a vacancy (neutral, and +2) or a proton at each O, or a hydride beside each metal atom, relaxed, undid that and relaxed again, and kept any form that was over 0.04 eV lower with no O–O or metal–metal bond. A wider search can still find lower ones. A sputtered or ALD film isn't made so, and its structure may differ.", "known_errors": "Against PySCF's r²SCAN with all electrons in 11 small molecules, the gradients at In, Ga and Zn were on average 10 to 12% too small with the usual potentials, and 2 to 4% with semicore ones, which free the next s and p shells. With either they were about 4% too small at O, and 3% too large at H. In four cells of amorphous InGaZnO₄, semicore potentials raised In's by 10%, Ga's by 9% and Zn's by 4%. No value here is corrected for that. In five defects' cells with the usual potentials, a cutoff of 600 eV or four k-points moved an element's in r²SCAN by under 1% on average. No larger cell was tried, and no second code has repeated a film.", "lab_check": "Against seven measured couplings of Zn, Ga and O in crystalline oxides and hydroxides, r²SCAN's median miss was 20%, which misses our bar of 15%, LAK's 20% and HSE06's 18%. r²SCAN's were 20 to 26% too small at three Ga, 43% at the one Zn, and up to 17% too large at three O. With semicore potentials, which we tried afterwards, its median miss was 18%. We found none at In or H, or in a film.", "series": "Quadrupole couplings: added H atoms in amorphous In–Ga–Zn oxide (In:Ga:Zn = 5:1:6)", "cell": {"name": "cell 2, site 109", "atoms_with_no_defect": "In30 Ga6 Zn36 O90", "side_Å": 12.76, "film's_density_g/cm³": 6.14}, "charge": "−1", "hydrogen_is": "H on metal", "atoms_within_4_Å_of_the_defect_or_described_below,_by_their_numbers_in_this_cell,_xyz_in_Å": "H 162: 0.00 0.00 0.00; Zn 68: 1.44 0.63 -0.29; Zn 57: -0.39 0.64 1.54; O 128: -1.42 -1.16 1.55; In 17: -0.19 -2.64 0.64; O 111: 1.78 1.71 1.34; O 109: 1.13 1.08 -2.33; O 74: -0.38 -2.49 -1.38; O 140: -0.95 2.56 -1.05; O 72: 1.80 -2.09 1.00; O 156: -1.56 2.20 1.59; O 116: 3.15 -0.15 -0.89; O 120: 0.37 0.34 3.38; In 20: -3.14 -1.42 -0.14; Ga 31: 0.07 2.64 -2.49; Zn 66: 2.81 -2.24 -0.64; O 86: -3.65 0.53 -0.88; Zn 64: 2.30 0.76 2.99; Zn 67: -2.88 2.32 -1.26", "about_this_form": ["This form came from a search for H on metal, which usually isn't the lowest at this charge: in r²SCAN a hydroxyl beside a metal–metal bond is often lower.", "The film doesn't go back once this defect is undone, so its changes include a lasting rearrangement."], "nuclei": [{"nucleus": "²H of atom 162", "is": "an H on metal", "neighbours_(and_how_many_O_each_metal_has)": "Zn at 1.60 Å (3 O), Zn at 1.71 Å (4 O); nearest O at 2.40 and 2.81 Å", "C_Q_MHz": {"r²SCAN": 0.05, "LAK": 0.052, "HSE06": 0.051}, "η": {"r²SCAN": 0.86, "LAK": 0.85, "HSE06": 0.89}}, {"nucleus": "¹⁷O of atom 111", "is": "the most changed O within 4 Å", "neighbours_(and_how_many_O_each_metal_has)": "Zn at 1.97 Å (5 O), Zn at 1.98 Å (3 O), In at 2.06 Å (5 O), Zn at 2.43 Å (4 O)", "from_the_defect_Å": 2.81, "in_the_perfect_film": "Zn at 1.98 Å (4 O), Zn at 2.02 Å (4 O), Zn at 2.07 Å (5 O), In at 2.17 Å (5 O)", "moved_from_there_Å": 0.6, "in_the_perfect_film_in_r²SCAN": {"C_Q_MHz": -5.0, "η": 0.23}, "C_Q_MHz": {"r²SCAN": 4.26, "LAK": 3.97, "HSE06": 4.49}, "η": {"r²SCAN": 0.7, "LAK": 0.7, "HSE06": 0.72}}, {"nucleus": "⁶⁷Zn of atom 68", "is": "the nearest metal to an H on metal", "neighbours": "O at 1.97, 1.98 and 2.12 Å; H at 1.60 Å; nearest metal Zn at 2.59 Å", "from_the_defect_Å": 1.6, "in_the_perfect_film": "O at 1.97, 1.97, 1.98 and 2.05 Å; nearest metal Zn at 2.85 Å", "moved_from_there_Å": 0.54, "in_the_perfect_film_in_r²SCAN": {"C_Q_MHz": 16.6, "η": 0.65}, "C_Q_MHz": {"r²SCAN": 29.4, "LAK": 29.9, "HSE06": 30.2}, "η": {"r²SCAN": 0.56, "LAK": 0.57, "HSE06": 0.58}}], "other_atoms_within_4_Å": {"columns": "the atom (and its neighbours), its distance from the defect in Å, C_Q in MHz in the perfect film in r²SCAN, the same here in r²SCAN, LAK and HSE06, and η here in r²SCAN", "rows": ["Zn 57 (4 O and 1 H, was 4 O) 1.71 23.1 15.3 15.7 15.8 0.59", "O 128 (In3Zn) 2.40 -2.42 2.68 2.62 2.88 0.53", "In 17 (5 O) 2.73 173 138 136 143 0.39", "O 109 (InGaZn2) 2.81 -1.25 1.70 1.65 1.77 0.88", "O 74 (In2Zn, was InZn3) 2.88 2.81 3.76 3.39 4.06 0.87", "O 140 (InGaZn) 2.93 3.19 4.40 4.13 4.54 0.40", "O 72 (In2Zn, was In2Zn2) 2.94 2.03 4.51 4.19 4.75 0.71", "O 156 (In2Zn) 3.13 3.65 4.06 3.69 4.33 0.64", "O 116 (InGaZn2) 3.28 4.52 3.77 3.53 3.95 0.53", "O 120 (InZn2, was In2Zn2) 3.41 2.89 3.75 3.52 3.91 0.68", "In 20 (5 O) 3.45 336 365 359 385 0.44", "Ga 31 (4 O) 3.63 19.1 -17.1 -17.2 -17.9 0.96", "Zn 66 (4 O, was 5 O) 3.64 17.1 -24.8 -25.3 -25.7 0.89", "O 86 (InZn3) 3.79 1.84 -1.87 -1.67 -2.03 0.71", "Zn 64 (5 O) 3.85 -15.8 32.1 32.7 32.4 0.54", "Zn 67 (4 O) 3.90 18.1 -18.4 -18.7 -19.1 0.77"]}, "run_times": ["r²SCAN ground state, with core levels and field gradients, in VASP, 2 runs (162 to 163 atoms): 593 to 599 s each on 16 vCPUs (AMD EPYC, Intel Xeon).", "LAK ground state, with core levels and field gradients, in VASP (163 atoms): 887 s on 16 vCPUs (AMD EPYC).", "HSE06 ground state, with core levels and field gradients, in VASP (163 atoms): 3,116 s on 16 vCPUs (AMD EPYC)."]}